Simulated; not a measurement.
{"formula": "K2NaO(NO2)", "space_group": "I4cm", "property": "relaxed structure and formation energy", "method": {"name": "r²SCAN", "program": "dft", "known_error": "On oxides and halides in our tests, it missed measured formation enthalpies by 0.07 eV per atom and volumes by 1% on average. Its competing phases and elements may have used any of our builds. Put on one zero, their energies agreed within 0.13 meV per atom in nine of ten, but about one magnetic run in fifty ended in another state."}, "notes": ["A learned potential took the relaxation's first steps, and DFT finished it. No distortion of lower symmetry was looked for, except any that an order of spins or orbitals brings, so the crystal may be unstable against one.", "The hull is built from a list of measured and predicted phases of these elements, in the same method. Most of those were relaxed by a learned potential and then loosely by DFT, which in a few left the potential's cell as it was.", "A label such as O1 counts that element's sites, in the structure's order.", "The formation energy is relative to bcc K, bcc Na, N₂ molecules and O₂ molecules.", "Our list of phases has no other structure of this formula, so none was compared."], "structure": {"cell": {"a": 7.344, "c": 9.006}, "sites": [["K", "8c", 0.1991, 0.6991, 0], ["Na", "4a", 0, 0, 0.2388], ["N", "4b", 0.5, 0, 0.2792], ["O", "4a", 0, 0, 0.4875], ["O", "8c", 0.1027, 0.6027, 0.704]], "relaxed_in": "r²SCAN", "before_relaxation": {"source": "a calculated one, made by putting other elements into a structure from the Materials Project or the Crystallography Open Database and relaxing it with the learned potential PET-OMat", "space_group": "I4cm", "cell": {"a": 7.494, "c": 9.179}, "sites": [["K", "8c", 0.2078, 0.7078, 0], ["Na", "4a", 0, 0, 0.2396], ["N", "4b", 0.5, 0, 0.2879], ["O", "4a", 0, 0, 0.4876], ["O", "8c", 0.102, 0.602, 0.7133]]}}, "values": {"formation_energy_eV_per_atom": -1.083, "energy_above_hull_meV_per_atom": 55, "cohesive_energy_eV_per_atom": 3.38, "band_gap_eV": 0.73, "gap_is_direct": false, "least_direct_gap_eV": 0.76, "density_g_per_cm3": 2.23, "volume_Å3_per_atom": 17.35, "magnetic_order": "none", "dimensions_of_bonding": 3, "is_polar": true, "nearest_neighbours_Å": {"N–O": 1.26, "Na–O": 2.24, "K–O": 2.65}, "neighbours": {"K": "6 O at 2.65 to 2.96 Å and 1 N at 2.87 Å [1 more N at 3.26 Å]", "Na": "6 O (1 at 2.24, 1 at 2.26 and 4 at 3.03 Å, the nearest two 180° apart) [NaO₆ octahedron, uneven bonds, angles 84 to 96°]", "N": "2 O at 1.26 Å (115° apart) and 2 K at 2.87 Å", "O1": "2 Na at 2.24 and 2.26 Å (180° apart) and 4 K at 2.65 Å", "O2": "1 N at 1.26 Å, 4 K (1 at 2.76, 1 at 2.85 and 2 at 2.96 Å) and 2 Na at 3.03 Å"}, "shortest_distances_of_other_pairs_Å": {"K–Na": 3.41, "K–K": 3.75}, "lowest_mixture_of_other_formulas": [{"formula": "K3NO4", "space_group": "Pnma", "share_of_atoms": 0.571, "formation_energy_eV_per_atom": -1.158, "structure_is_from": "the Materials Project"}, {"formula": "Na2O", "space_group": "Fm-3m", "share_of_atoms": 0.214, "formation_energy_eV_per_atom": -1.356, "structure_is_from": "the Materials Project"}, {"formula": "KNO", "space_group": "P2_1/c", "share_of_atoms": 0.214, "formation_energy_eV_per_atom": -0.866, "structure_is_by_analogy": true}], "energy_above_that_mixture_meV_per_atom": 55}, "notes_on_the_results": {"notes": ["Through its 6 O, Na shares corners with 6 Na (Na–O–Na 118 to 180°). That count leaves out K and N.", "No moments survive from a start with parallel spins.", "The band gap is indirect, from the zone-boundary point k = (0, 0, 1) to the zone-boundary point k = (0.5, 0.5, 0). The least direct gap lies at the zone-boundary point k = (0.5, 0.5, 0). Here k is in the reciprocal axes of the conventional cell.", "At its size, the gap in r²SCAN is typically 20 to 40% too narrow, by our tests, and can be under half the real one."]}, "run_times": {"relaxation_and_ground_state": ["The learned potential PET-MAD, first guess at the structure, which DFT may not use (14 atoms): 15 s on 4 vCPUs (AMD EPYC).", "r²SCAN single point, 2 runs (14 atoms): 19 s (45 k-points, spin-polarised) and 23 s (192 k-points) on 4 vCPUs (Intel Xeon).", "r²SCAN relaxation (14 atoms, 72 k-points, 6 steps): 25 s on 4 vCPUs (Intel Xeon).", "r²SCAN single point with band energies (14 atoms, 5×5×5 k-mesh, bands at 59 k-points): 13 s on 16 vCPUs (Intel Xeon).", "r²SCAN single point with band energies (14 atoms, 5×5×5 k-mesh, bands at 7 k-points): 19 s on 4 vCPUs (Intel Xeon).", "Together these used 10 vCPU-minutes."]}}